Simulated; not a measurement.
{"formula": "HfZr2Ni4Ge4", "space_group": "Immm", "property": "electric field gradients and quadrupole couplings", "method": {"name": "r²SCAN", "program": "our DFT code", "known_error": "In our tests on 74 crystals, 83 quadrupole couplings of various elements lay typically 10% from the measured ones, and within 25% four times in five, though small ones can be far off."}, "notes": ["The gradients are for atoms at rest. Vzz is the tensor's principal value of largest size. A coupling is the size of eQVzz/h, for the isotope's tabulated quadrupole moment Q (Stone, IAEA, INDC(NDS)-0833, 2021). A site's number counts its element's sites in the structure's order.", "Spin–orbit coupling is left out, which can move the gradients at and beside Hf. In our tests it moved some heavy elements' by next to nothing, and Bi's in Bi₂Se₃ by over half.", "The gradient at Ni is less sure than the known error says. In our repeats of gradients over 0.3 × 10²¹ V/m² that passed our other checks, our DFT code's and VASP's sizes differed by over a quarter at 17 of 48 sites of Ni and 12 of 44 of Ir, against 4% of all others."], "caution": "Some of these results are doubtful; see the notes after them.", "structure": {"cell": {"a": 3.916, "b": 6.476, "c": 12.91}, "sites": [["Hf", "2a", 0, 0, 0], ["Zr", "4j", 0.5, 0, 0.372], ["Ni", "8l", 0, 0.301, 0.3229], ["Ge", "4h", 0, 0.2015, 0.5], ["Ge", "4i", 0, 0, 0.2128]], "relaxed_in": "r²SCAN", "starting_structure": "a calculated one from the Open Quantum Materials Database"}, "values": {"sites": {"Hf": {"Vzz_1e21_V_per_m2": 3.32, "asymmetry": 0.63, "isotope": "177Hf", "quadrupole_coupling_size_MHz": 271, "highest_NQR_line_MHz": 55.6}, "Zr": {"Vzz_1e21_V_per_m2": -3.84, "asymmetry": 0.77, "isotope": "91Zr", "quadrupole_coupling_size_MHz": 16.3, "highest_NQR_line_MHz": 4.49}, "Ni": {"Vzz_1e21_V_per_m2": 1.05, "asymmetry": 0.71, "isotope": "61Ni", "quadrupole_coupling_size_MHz": 4.11, "highest_NQR_line_MHz": 2.22}, "Ge1": {"Vzz_1e21_V_per_m2": 8.05, "asymmetry": 0.21, "Vzz_axis": "along b (towards a neighbouring Ge)", "isotope": "73Ge", "quadrupole_coupling_size_MHz": 38.1, "highest_NQR_line_MHz": 6.33}, "Ge2": {"Vzz_1e21_V_per_m2": 4.66, "asymmetry": 0.98, "isotope": "73Ge", "quadrupole_coupling_size_MHz": 22.1, "highest_NQR_line_MHz": 3.38}}}, "ground_state": {"method": "r²SCAN", "program": "our DFT code", "energy_above_hull_meV_per_atom": 19, "magnetic_order": "none"}, "notes_on_the_results": {"notes": ["By Löwdin's projections, Ge1's p orbital along the axis of Vzz holds 0.96 electrons, and the two across it 1.13 each on average; Ge2's p orbital along the axis of Vzz holds 1.08 electrons, and the two across it 1.14 each on average. These counts move charge from anions to cations, so they compare only between sites with like neighbours, and to about 0.03 electron. In our tests an imbalance of under 0.2 electron followed the gradient poorly.", "At Hf, Zr and Ni, a coarser mesh of k-points may change the gradient by up to a quarter, or by 0.04 × 10²¹ V/m² where it is small.", "Where the asymmetry is near 1, Vzz's sign and axis say little."]}, "run_times": {"this_property": ["Our DFT code, r²SCAN single point with electric field gradients (11 atoms, 1,280 k-points): 13 s on 16 vCPUs (AMD EPYC).", "Our DFT code, r²SCAN single point with electric field gradients (11 atoms, 512 k-points): 36 s on 4 vCPUs (AMD EPYC).", "Our DFT code, r²SCAN single point (11 atoms, 512 k-points): 78 s on 4 vCPUs (AMD EPYC).", "Together these used 11 vCPU-minutes."]}}